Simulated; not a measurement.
{"formula": "Zr3Rh4Ge4", "space_group": "Immm", "property": "orbital make-up of the electronic states", "method": {"name": "r²SCAN, with Löwdin's projections of the states", "program": "our DFT code", "known_error": "In our tests on 61 crystals, our DFT code and VASP agreed within 0.05 eV on a centre and 1 point on a share nine times in ten, but another choice of orbitals often changes a share by 10 to 60% of itself, and typically moves a centre by 0.1 eV, or by 0.3 for an early metal's d and 0.7 for a metal's p."}, "notes": ["Our DFT code projects the states on free atoms' orbitals, made orthogonal by Löwdin's method, and our own script averages over energy, so counts and shares are approximate.", "A shell's centre is the mean energy of the middle 80% of its filled states, over all its element's atoms, and its marks are the means around their 10% and 90% points. Its count includes its share of the bonds, so a formally empty shell has one too.", "Energies are from the Fermi level, and states are counted down to −12 eV, or −17 for Zr 4d, Ge 4s and Ge 4p. A shell may have gaps between its marks, so its centre is a mean and needn't be a level. Weight in a distant band can pull a mark far out, and the centre too.", "Densities of states are of both spins, and are converged to about 5%, except beside narrow peaks and in dips. Those at the Fermi level are averaged over about 0.1 eV, so beside a steep edge they take in its tail.", "The rest of the states lies in shells that aren't named, such as most elements' outer s, or in no orbital, as between the atoms. Most metals' empty p shells aren't projected on, so their neighbours' counts and shares take in part of that weight."], "values": {"filled_shells": {"Zr 4d": {"electrons_per_atom": 3.0, "centre_eV": -2.51, "lower_mark_eV": -6.7, "upper_mark_eV": -0.5}, "Rh 4d": {"electrons_per_atom": 8.3, "centre_eV": -2.95, "lower_mark_eV": -5.0, "upper_mark_eV": -1.0}, "Ge 4s": {"electrons_per_atom": 1.3, "centre_eV": -9.56, "lower_mark_eV": -10.6, "upper_mark_eV": -5.3}, "Ge 4p": {"electrons_per_atom": 2.9, "centre_eV": -3.73, "lower_mark_eV": -5.7, "upper_mark_eV": -1.0}}, "states_at_the_fermi_level_per_eV_per_atom": 0.52, "mean_states_per_eV_per_atom_in_ranges_from_the_fermi_level": {"−1.5 to 0 eV": 0.67, "−0.3 to 0 eV": 0.5, "0 to 0.3 eV": 0.46, "0 to 1.5 eV": 0.49}, "shares_at_the_fermi_level_percent": {"Rh 4d": 38, "Zr 4d": 37, "Ge 4p": 20, "Ge 4s": 1, "the rest": 5}, "states_at_the_fermi_level_per_eV_per_atom_of_its_element": {"Zr 4d": 0.71, "Rh 4d": 0.54, "Ge 4s": 0.015, "Ge 4p": 0.28}}, "structure": {"cell": {"a": 3.909, "b": 6.97, "c": 13.325}, "sites": [["Zr", "2a", 0, 0, 0], ["Zr", "4j", 0.5, 0, 0.3749], ["Rh", "8l", 0, 0.296, 0.3255], ["Ge", "4h", 0, 0.1953, 0.5], ["Ge", "4i", 0, 0, 0.2162]], "relaxed_in": "r²SCAN", "starting_structure": "a calculated one from the Alexandria database"}, "ground_state": {"method": "r²SCAN", "program": "our DFT code", "energy_above_hull_meV_per_atom": 25, "magnetic_order": "none"}, "notes_on_the_results": {"notes": ["Within 1.5 eV of the Fermi level the density of states, per eV and atom and averaged over about 0.1 eV, is highest (1.05) at −1.20 eV. Within 1.5 eV of the Fermi level it is lowest (0.27) at +0.90 eV."]}, "run_times": {"this_property": ["Our DFT code, r²SCAN single point with density of states (11 atoms, 10×10×10 k-mesh, 18×18×18 k-mesh for the density of states): 88 s on 16 vCPUs (AMD EPYC)."]}}